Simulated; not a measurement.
{"formula": "ZrSe3", "space_group": "P2_1/m", "property": "relaxed structure and ground state", "method": {"name": "HSEsol", "program": "dft", "in_general": "The crystal is relaxed with density functional theory in a plane-wave PAW code, using HSEsol, a hybrid of PBEsol with a quarter of exact exchange at short range, with spin. DFT starts from a learned potential's guess (PET-MAD or PET-OMat) where that lies near the starting structure, and from the starting structure too where the guess goes far. A few collinear magnetic orders are tried wherever a moment survives, and the relaxation keeps the starting symmetry unless such an order lowers it. All this is at 0 K, for perfectly ordered crystals, without zero-point energy, spin–orbit coupling, a Hubbard U or long-range dispersion forces. Here r²SCAN relaxes each crystal first and searches its magnetic orders. HSEsol then relaxes it again on a coarser k-mesh, and its energy is corrected to the usual mesh by the change that r²SCAN shows between the two. In HSE06, where we tested it, that leaves an error of about 2 meV per atom in an insulator, and up to 20 in a metal. Where both functionals give a crystal no moments and a gap of over 0.15 eV, and r²SCAN shows that the coarser mesh displaces its structure, that is corrected in the same way.", "caveats": ["HSEsol keeps HSE06's screening length, which HSE06's authors chose partly by its agreement with 13 solids' measured band gaps, and this crystal may have been among them."]}, "structure": {"cell": {"a": 5.38, "b": 3.726, "c": 9.573, "beta": 97.58}, "sites": [["Zr", "2e", 0.2139, 0.25, 0.346], ["Se", "2e", 0.0435, 0.25, 0.8227], ["Se", "2e", 0.6112, 0.25, 0.8247], ["Se", "2e", 0.7373, 0.25, 0.4463]], "relaxed_in": "HSEsol", "starting_structure": "a measured one from the Crystallography Open Database", "before_relaxation": {"space_group": "P2_1/m", "cell": {"a": 5.41, "b": 3.77, "c": 9.45, "beta": 97.5}, "sites": [["Zr", "2e", 0.215, 0.25, 0.343], ["Se", "2e", 0.045, 0.25, 0.825], ["Se", "2e", 0.612, 0.25, 0.831], ["Se", "2e", 0.736, 0.25, 0.447]]}}, "values": {"volume_Å3_per_atom": 23.78, "density_g_per_cm3": 5.73, "formation_energy_eV_per_atom": -1.259, "band_gap_eV": 1.03, "least_direct_gap_eV": 1.24, "magnetic_order": "none"}, "measured": ["Measured at an unlisted temperature: a = 5.410 Å, b = 3.770 Å, c = 9.450 Å and β = 97.50° (Naturwissenschaften 45, 416, 1958; COD 1538873). The relaxed volume is 0.5% smaller. In the measured cell, the relaxed fractional coordinates put every atom within 0.06 Å of its measured place."], "notes_on_the_results": {"notes": ["Relaxed ZrSe₃: space group P2_1/m, 8 atoms in the primitive cell, 23.78 Å³ per atom, 5.73 g/cm³", "Neighbours: Zr has 8 Se at 2.71 to 2.85 Å. Se1 has 1 Se at 2.33 Å and 2 Zr at 2.72 Å. Se2 has 1 Se at 2.33 Å and 2 Zr at 2.73 Å. Se3 has 4 Zr (2 at 2.71 and 2 at 2.85 Å). The shortest Zr–Zr distance is 3.73 Å.", "The strongest bonds, judged by their lengths, form layers, and the shortest contact between those is Se–Se at 3.95 Å.", "Formation energy: −1.259 eV per atom, from ω-Zr (space group P6/mmm; HSEsol puts this form 12 meV per atom lower than hcp Zr) and trigonal Se (space group P3_121).", "Magnetism: no moments.", "r²SCAN had relaxed the crystal to 25.03 Å³ per atom.", "Band gap (HSEsol): 1.03 eV, indirect, from a point near k = (0.1, 0, −0.01) to the zone-boundary point k = (0.5, 0, −0.5). The least direct gap is 1.24 eV, at the zone-boundary point k = (0, 0, 0.5). On this structure r²SCAN's gap is 0.66 eV, and its least direct gap is 0.95 eV. Here k is in the reciprocal axes of the conventional cell."]}, "run_times": {"this_calculation": ["r²SCAN single point, 6 runs (8 atoms): from 8 s (48 k-points, spin-polarised) to 59 s (256 k-points) on 4 vCPUs, summing to 2.6 min.", "r²SCAN relaxation, 3 runs (8 atoms): from 7 s (96 k-points, 7 steps) to 16 s (256 k-points, 8 steps) on 16 vCPUs, summing to 33 s.", "r²SCAN relaxation (8 atoms, 40 k-points, 5 steps): 56 s on 4 vCPUs (Intel Xeon).", "HSEsol relaxation (8 atoms, 40 k-points, 7 steps): 20 min on 16 vCPUs (Intel Xeon).", "HSEsol single point (8 atoms, 40 k-points): 39 s on 16 vCPUs (AMD EPYC).", "r²SCAN single point with band energies (8 atoms, 126 k-points, bands at 190 k-points): 9 s on 16 vCPUs (Intel Xeon).", "r²SCAN single point with band energies, 3 runs (8 atoms, 126 k-points): from 12 s (bands at 11 k-points) to 19 s (bands at 29 k-points) on 4 vCPUs (Intel Xeon), summing to 46 s.", "HSEsol single point with band energies (8 atoms, 80 k-points, bands at 4 k-points): 3.0 min on 16 vCPUs (Intel Xeon).", "Together these used 6.7 vCPU-hours."]}}